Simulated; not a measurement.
{"material": "amorphous Al₂O₃", "defect": "Te in place of Al", "method": "These results are calculated by density functional theory, in the hybrid HSE06 unless a key names another functional. The film is modelled by 6 periodic cells, with no surface, which were chosen from 8 for a low energy and a wide gap. First the learned potential PET-MAD-S 1.6 quenched them from the melt at about 60 K/ps, with springs to keep hot anions from pairing. r²SCAN then aged each by keeping whichever of over 100 local disturbances lowered it, and r²SCAN+rVV10 relaxed it to zero stress. Plain r²SCAN then relaxed its atoms once more. Each site is a random Al atom of a cell. The film only relaxes about the defect, and isn't melted or annealed with it, so an impurity that was there during growth may be bonded otherwise. Our plane-wave PAW DFT code relaxed each charge at fixed volume and spin, first in r²SCAN (500 eV) from distorted starts and from the neighbouring charges' structures, and then in HSE06 (450 eV) from the best of those, at the k-point (¼, ¼, ¼), with Γ too for the band edges. Spin–orbit coupling and zero-point motion are left out. Charged cells have Kumagai and Oba's correction, and vertical levels that of Gake et al., both in our own code, with the film's dielectric constants from perturbation theory in r²SCAN, at Γ in one to three of its cells.", "known_error": "In our tests, mostly on vacancies, H and main-group guests in oxides and nitrides, a site's thermodynamic level in HSE06 moved by 0.05 eV in VASP at the same structures (root mean square), by 0.2 in a cell four times as large, and by 0.2 with 60% more starts, which moved a mean of six sites by 0.1. Most hardly moved, and a few by 1 eV or more. Those starts moved HSE06's vertical levels by 0.4 eV, and formation energies in both HSE06 and r²SCAN by 0.2, apart from two sites in Si₃N₄. Where we compared them, HSE06's gaps of such cells lay from about 1.5 eV under measured ones (SiO₂ and AlN) to about 1 over (Nb₂O₅), so whether a level near an edge is in a real film's gap isn't settled.", "check_against_measurements": "In HSE06, eleven vertical levels in amorphous oxides were 0.9 eV from measured absorption, photoemission and detrapping energies (root mean square), which misses our bar of 0.6, though an absorption also has the attraction that these leave out. The error in a change was 1.2 eV, against 2.1 for predicting none. HSE06's thermodynamic levels in two silicate glasses failed against redox potentials in melts: under 80% of pairs were in order, and changes were worse than predicting none. A melt compensates each charge and these cells don't, and the errors follow the defect's charge, by about 1 eV for each unit.", "definitions": "A level is the Fermi level at which two relaxed charges are equal in energy, whatever barrier lies between them. A vertical level keeps the atoms of its first charge, and has no attraction between electron and hole. Each method's edges are its own highest filled and lowest empty levels of the same cell with nothing added. They can be tail states, and they and the film's own traps can lie on the miscoordinated atoms that a fast quench leaves. U is the level at which a charge gains an electron less that at which it loses one. It is given only at sites where every carrier is on or beside the defect, and the spin on the Te changes in both steps with no bond between anions made or broken, so its mean needn't be the difference of the mean levels. A carrier counts as spread if under about half of it lies in a sphere of 15 atoms' volume. So small a cell can't hold a shallow, hydrogen-like state. A state with no unpaired electron is spin-restricted. Each method has its own state of each charge, which is the lowest that it found, except that one with a spread carrier has to be 0.7 eV lower to count, and one with a carrier trapped elsewhere 0.5 eV. Charges that weren't tried can be lower, as the film itself can trap further carriers. A bond is any contact within 0.45 Å of the covalent radii's sum that no third atom bridges at over 80°. Formation energies have the Fermi level at the method's own valence edge, and exchange atoms with trigonal Te and fcc Al. They leave out what the glass itself gained, where undoing the defect shows a gain. If the Te held all the change, its formal valence would be the charge plus 3. An atom's spin or share is that in its Voronoi cell.", "charges_tried": ["+3", "+2", "+1", "0"], "site": "6 of 6", "place_angstrom": [3.55, 9.36, 9.43], "bonds_of_the_Al_that_was_there_in_r2scan": "O at 1.81, O at 1.82, O at 1.86, O at 1.87, O at 1.99 Å", "the_host_cells_atoms_by_number_of_bonds_in_r2scan": {"Al": {"4": 23, "5": 18, "6": 3}, "O": {"2": 2, "3": 60, "4": 4}}, "structure_before_relaxing_made_from_the_r2scan_host": {"lattice_angstrom": [[10.379, -0.126, -0.168], [-0.122, 10.994, 0.298], [-0.164, 0.294, 10.325]], "positions_angstrom": {"Al1": [9.37, 5.5, 9.98], "Al2": [4.65, 4.14, 8.92], "Al3": [6.24, 9.67, 0.53], "Al4": [5.31, 1.0, 8.33], "Al5": [2.15, 4.43, 6.67], "Al6": [9.16, 10.41, 7.39], "Al7": [10.15, 7.38, 1.06], "Al8": [6.72, 7.25, 6.27], "Al9": [5.57, 5.66, 3.26], "Al10": [0.75, 8.6, 6.04], "Al11": [1.83, 10.7, 7.97], "Al12": [1.16, 7.33, 8.89], "Al13": [2.05, 1.73, 5.33], "Al14": [7.47, 1.43, 6.8], "Al15": [10.28, 11.08, 3.56], "Al16": [8.65, 8.2, 3.78], "Al17": [3.04, 5.98, 4.01], "Al18": [3.95, 3.55, 1.84], "Al19": [4.0, 6.62, 7.93], "Al20": [2.92, 0.42, 2.65], "Al21": [7.67, 2.97, 0.29], "Al22": [0.22, 1.63, 0.87], "Al23": [8.01, 4.48, 5.14], "Al24": [8.55, 0.62, 9.44], "Al25": [1.61, 8.7, 3.57], "Al26": [1.1, 4.72, 2.21], "Al27": [7.91, 8.29, 9.04], "Al28": [9.87, 2.8, 3.22], "Al29": [7.86, 5.78, 2.03], "Al30": [0.35, 6.05, 4.68], "Al31": [4.38, 8.55, 2.34], "Al32": [7.7, 0.39, 2.15], "Al33": [0.78, 10.07, 10.88], "Al34": [10.03, 5.36, 7.37], "Al35": [4.69, 3.72, 5.64], "Al36": [6.99, 10.04, 4.84], "Al37": [2.98, 2.4, 10.17], "Al38": [3.97, 9.02, 6.15], "Al39": [5.11, 0.81, 4.88], "Al40": [5.52, 6.89, 0.17], "Al41": [7.06, 4.31, 7.69], "Al42": [6.58, 2.65, 3.2], "Al43": [0.52, 2.28, 8.1], "O44": [4.55, 5.19, 4.71], "O45": [7.18, 8.22, 4.81], "O46": [6.41, 8.48, 9.95], "O47": [0.77, 9.97, 4.61], "O48": [6.97, 5.53, 6.29], "O49": [1.69, 1.3, 7.05], "O50": [0.57, 3.09, 1.83], "O51": [8.92, 2.34, 10.09], "O52": [8.6, 4.95, 8.4], "O53": [5.81, 9.51, 2.21], "O54": [10.44, 4.52, 3.46], "O55": [5.61, 1.06, 6.58], "O56": [8.2, 3.13, 3.87], "O57": [7.76, 3.13, 6.46], "O58": [5.17, 9.98, 5.28], "O59": [2.89, 7.78, 8.69], "O60": [2.81, 4.63, 2.67], "O61": [3.76, 3.77, 0.11], "O62": [8.71, 7.18, 10.12], "O63": [7.9, 10.87, 6.22], "O64": [0.64, 3.85, 7.33], "O65": [8.39, 4.48, 0.94], "O66": [7.63, 10.67, 0.83], "O67": [3.2, 5.08, 7.87], "O68": [5.5, 3.97, 2.48], "O69": [1.29, 2.3, 9.73], "O70": [0.74, 8.18, -0.24], "O71": [4.92, 7.58, 6.72], "O72": [1.93, 5.6, 5.42], "O73": [5.42, 2.56, 4.56], "O74": [4.33, 7.06, 3.25], "O75": [9.32, 1.2, 2.35], "O76": [6.41, 3.8, 9.38], "O77": [3.05, 9.62, 2.83], "O78": [6.94, 1.99, 1.59], "O79": [3.31, 0.85, 4.36], "O80": [7.06, 1.18, 8.53], "O81": [4.19, 8.06, 0.6], "O82": [9.46, 1.14, 7.66], "O83": [2.98, 3.16, 5.77], "O84": [8.5, 10.0, 3.59], "O85": [2.47, 8.45, 5.41], "O86": [6.21, 6.28, 1.62], "O87": [0.34, 5.85, 1.19], "O88": [2.14, 10.47, 9.74], "O89": [10.05, 7.63, 4.68], "O90": [1.61, 6.89, 3.4], "O91": [10.93, 8.78, 1.91], "O92": [3.58, 1.74, 1.61], "O93": [5.32, 3.91, 7.24], "O94": [10.02, 11.2, 10.48], "O95": [4.12, 2.17, 8.88], "O96": [3.39, 10.0, 7.56], "O97": [0.5, 5.73, 9.14], "O98": [4.87, 10.58, 9.69], "O99": [1.16, 11.48, 2.37], "O100": [6.63, 0.63, 3.67], "O101": [5.1, 6.08, 9.18], "O102": [7.79, 7.94, 7.4], "O103": [0.53, 7.24, 7.24], "O104": [0.4, 9.88, 7.29], "O105": [7.31, 5.49, 3.72], "O106": [0.53, 1.77, 4.43], "O107": [8.49, 9.93, 8.92], "O108": [8.81, 7.24, 2.33], "O109": [9.52, 5.26, 5.68], "Te110": [3.55, 9.36, 9.43]}}, "gap_in_hse06_ev": 5.28, "gap_in_r2scan_ev": 4.16, "levels": [{"charges": "+3/+2", "above_valence_edge_in_hse06_ev": 1.49, "below_conduction_edge_in_hse06_ev": 3.79, "above_valence_edge_in_r2scan_ev": 0.37}, {"charges": "+2/+1", "above_valence_edge_in_hse06_ev": 0.55, "below_conduction_edge_in_hse06_ev": 4.73, "above_valence_edge_in_r2scan_ev": -0.11}, {"charges": "+1/0", "above_valence_edge_in_hse06_ev": 3.77, "below_conduction_edge_in_hse06_ev": 1.51, "above_valence_edge_in_r2scan_ev": 2.83}, {"charges": "+3/+1", "above_valence_edge_in_hse06_ev": 1.02, "below_conduction_edge_in_hse06_ev": 4.26, "above_valence_edge_in_r2scan_ev": 0.13}], "vertical_levels": [{"from_charge": "+3", "to_charge": "+2", "above_valence_edge_in_hse06_ev": 3.25, "below_conduction_edge_in_hse06_ev": 2.03}, {"from_charge": "+2", "to_charge": "+3", "above_valence_edge_in_hse06_ev": -0.82, "below_conduction_edge_in_hse06_ev": 6.1, "notes_on_hse06": ["Here it lies within the valence band."]}, {"from_charge": "+2", "to_charge": "+1", "above_valence_edge_in_hse06_ev": 2.06, "below_conduction_edge_in_hse06_ev": 3.21}, {"from_charge": "+1", "to_charge": "+2", "above_valence_edge_in_hse06_ev": -0.71, "below_conduction_edge_in_hse06_ev": 5.98, "notes_on_hse06": ["Here it lies within the valence band."]}, {"from_charge": "+1", "to_charge": "0", "above_valence_edge_in_hse06_ev": 5.7, "below_conduction_edge_in_hse06_ev": -0.42, "notes_on_hse06": ["Here it lies within the conduction band."]}, {"from_charge": "0", "to_charge": "+1", "above_valence_edge_in_hse06_ev": 1.81, "below_conduction_edge_in_hse06_ev": 3.46}], "u_by_charge_in_hse06_ev": {"+2": -0.94, "+1": 3.22}, "states_in_hse06": [{"charge": "+3", "unpaired_electrons": 0, "lowest_of_the_charges_tried_at_fermi_levels": "below 1.02 eV", "formation_energy_in_r2scan_ev": 5.25, "correction_included_in_hse06_ev": 2.09, "bonds_of_the_added_Te": "O at 1.87, O at 1.93, O at 1.95, O at 1.98, O at 1.98, O at 1.99 Å", "unpaired_electrons_tried_in_either_method": [0, 2], "starts": {"HSE06": 1, "r²SCAN": 20}, "largest_force_ev_per_angstrom": 0.019, "relaxed_positions_of_atoms_that_moved_over_0.15_angstrom": {"Al1": [9.51, 5.62, 9.98], "Al2": [4.78, 3.91, 9.16], "Al6": [8.96, 10.23, 7.36], "Al7": [10.18, 7.43, 1.21], "Al8": [6.88, 7.35, 6.24], "Al10": [0.53, 8.13, 6.36], "Al11": [1.6, 10.38, 6.42], "Al12": [1.77, 6.47, 8.67], "Al13": [2.07, 1.9, 5.17], "Al15": [10.29, 11.22, 3.5], "Al19": [4.48, 6.14, 7.66], "Al22": [0.23, 1.75, 0.65], "Al25": [1.54, 8.78, 3.69], "Al28": [9.82, 2.88, 3.09], "Al33": [0.94, 10.44, 11.23], "Al34": [10.03, 5.05, 7.4], "Al37": [3.02, 2.04, 10.17], "Al38": [4.02, 8.95, 6.36], "Al43": [0.6, 1.99, 7.92], "O46": [6.49, 8.32, 9.98], "O47": [0.94, 10.27, 4.64], "O49": [1.58, 1.07, 6.65], "O50": [0.55, 3.15, 1.67], "O52": [8.6, 5.11, 8.45], "O54": [10.31, 4.64, 3.24], "O57": [7.63, 3.2, 6.53], "O59": [3.1, 7.71, 8.65], "O61": [3.69, 3.59, 0.09], "O62": [9.11, 7.4, 10.03], "O64": [0.64, 3.64, 7.22], "O65": [8.46, 4.62, 0.9], "O67": [2.89, 5.4, 7.78], "O69": [1.35, 2.19, 9.56], "O70": [1.51, 8.76, -0.32], "O71": [5.07, 7.54, 6.72], "O72": [1.85, 5.44, 5.28], "O77": [3.04, 9.58, 2.99], "O82": [9.4, 1.04, 7.55], "O83": [3.07, 3.14, 5.89], "O85": [2.29, 8.67, 5.82], "O87": [0.57, 6.03, 1.12], "O88": [2.65, 11.01, 10.58], "O90": [1.63, 7.01, 3.53], "O93": [5.11, 4.35, 7.35], "O95": [4.28, 2.1, 8.94], "O96": [3.15, 10.07, 7.67], "O97": [0.6, 5.31, 9.24], "O98": [4.89, 10.32, 9.51], "O101": [5.07, 5.91, 9.29], "O102": [7.97, 8.14, 7.33], "O103": [0.6, 6.79, 7.38], "O104": [0.14, 9.64, 7.11], "O106": [0.6, 1.97, 4.23], "Te110": [3.12, 9.42, 9.54]}}, {"charge": "+2", "unpaired_electrons": 1, "carriers": "on or beside the defect", "formation_energy_in_r2scan_ev": 5.62, "correction_included_in_hse06_ev": 1.11, "bonds_of_the_added_Te": "O at 1.96, O at 1.98, O at 2.00, O at 2.05, O at 2.14, O at 2.39 Å", "atoms_with_most_spin": [{"atom": "Te110", "spin": 0.25}, {"atom": "O96", "spin": 0.18, "from_the_added_atom_angstrom": 2.4, "bonds": "Al at 1.80, Al at 1.84, Te at 2.39 Å"}, {"atom": "O88", "spin": 0.13, "from_the_added_atom_angstrom": 2.0, "bonds": "Al at 1.90, Al at 1.98, Te at 2.00 Å"}, {"atom": "O59", "spin": 0.13, "from_the_added_atom_angstrom": 2.1, "bonds": "Al at 1.85, Al at 1.91, Te at 2.05 Å"}], "unpaired_electrons_tried_in_either_method": [1], "starts": {"HSE06": 1, "r²SCAN": 18}, "largest_force_ev_per_angstrom": 0.016, "relaxed_positions_of_atoms_that_moved_over_0.15_angstrom": {"Al1": [9.16, 5.51, 9.8], "Al2": [4.65, 3.91, 9.08], "Al4": [5.32, 0.85, 8.29], "Al6": [9.09, 10.27, 7.39], "Al7": [10.52, 7.45, 1.07], "Al10": [0.64, 7.98, 6.5], "Al11": [1.65, 10.37, 6.44], "Al12": [1.49, 6.22, 9.13], "Al13": [2.08, 1.92, 5.18], "Al15": [10.33, 11.29, 3.56], "Al16": [8.79, 8.27, 3.72], "Al19": [4.06, 6.48, 7.95], "Al22": [0.2, 1.87, 0.53], "Al25": [1.5, 8.74, 3.85], "Al26": [1.21, 4.79, 1.92], "Al28": [9.87, 2.93, 3.04], "Al30": [0.32, 6.02, 4.51], "Al33": [0.87, 10.51, 11.44], "Al34": [9.9, 4.98, 7.34], "Al37": [3.01, 1.98, 10.2], "Al41": [6.89, 4.38, 7.64], "Al43": [0.62, 2.02, 7.88], "O46": [6.52, 8.37, 10.05], "O47": [0.95, 10.34, 4.74], "O49": [1.56, 1.07, 6.65], "O50": [0.57, 3.19, 1.61], "O51": [8.84, 2.4, 9.95], "O52": [8.36, 5.16, 8.27], "O54": [10.36, 4.72, 3.07], "O59": [2.8, 7.56, 8.77], "O61": [3.66, 3.56, 0.11], "O62": [9.14, 7.28, 10.06], "O64": [0.59, 3.63, 7.13], "O67": [2.75, 5.26, 8.05], "O69": [1.35, 2.21, 9.52], "O70": [1.36, 8.72, 0.06], "O77": [3.02, 9.56, 3.08], "O85": [2.27, 8.52, 5.7], "O87": [1.17, 6.14, 0.76], "O88": [2.56, 11.04, 10.74], "O89": [10.19, 7.68, 4.75], "O91": [10.82, 8.88, 2.16], "O93": [5.04, 4.25, 7.33], "O95": [4.22, 2.06, 8.92], "O96": [3.2, 10.09, 7.38], "O97": [0.24, 4.97, 9.28], "O98": [4.87, 10.39, 9.6], "O101": [5.01, 5.99, 9.32], "O103": [0.52, 6.68, 7.61], "O104": [0.23, 9.55, 7.19], "O106": [0.62, 2.05, 4.24], "O108": [9.04, 7.13, 2.34], "Te110": [2.97, 9.41, 9.66]}}, {"charge": "+1", "unpaired_electrons": 0, "carriers": "on or beside the defect", "lowest_of_the_charges_tried_at_fermi_levels": "above 1.02 eV and below 3.77 eV", "formation_energy_in_r2scan_ev": 5.51, "correction_included_in_hse06_ev": 0.35, "bonds_of_the_added_Te": "O at 1.99, O at 2.02, O at 2.02, O at 2.20, O at 2.21 Å", "unpaired_electrons_tried_in_either_method": [0, 2], "starts": {"HSE06": 1, "r²SCAN": 33}, "largest_force_ev_per_angstrom": 0.038, "relaxed_positions_of_atoms_that_moved_over_0.15_angstrom": {"Al2": [4.7, 3.86, 9.05], "Al4": [5.31, 0.82, 8.27], "Al5": [2.06, 4.38, 6.55], "Al6": [9.1, 10.27, 7.41], "Al7": [10.39, 7.49, 1.17], "Al10": [0.65, 8.04, 6.48], "Al11": [1.7, 10.4, 6.5], "Al12": [1.67, 6.18, 8.77], "Al13": [2.09, 1.85, 5.15], "Al15": [10.29, 11.25, 3.62], "Al16": [8.85, 8.33, 3.7], "Al19": [4.15, 6.5, 7.88], "Al22": [0.2, 1.8, 0.65], "Al25": [1.5, 8.73, 3.91], "Al26": [1.12, 4.74, 2.06], "Al33": [0.83, 10.47, 11.57], "Al34": [9.91, 4.98, 7.38], "Al37": [3.0, 1.98, 10.21], "Al43": [0.63, 2.02, 7.92], "O45": [7.36, 8.26, 4.77], "O47": [0.95, 10.33, 4.82], "O49": [1.57, 1.1, 6.68], "O52": [8.49, 5.13, 8.43], "O54": [10.33, 4.64, 3.23], "O59": [2.86, 7.47, 8.74], "O61": [3.69, 3.59, 0.05], "O62": [9.09, 7.39, 10.06], "O64": [0.6, 3.63, 7.16], "O67": [2.89, 5.21, 7.84], "O69": [1.34, 2.18, 9.57], "O70": [1.35, 8.62, 0.35], "O72": [1.85, 5.52, 5.29], "O77": [2.97, 9.53, 3.08], "O81": [4.07, 8.0, 0.69], "O84": [8.61, 10.12, 3.65], "O85": [2.28, 8.44, 5.69], "O87": [0.62, 6.0, 1.02], "O88": [2.54, 11.04, 10.94], "O89": [10.18, 7.68, 4.77], "O91": [10.65, 8.92, 2.35], "O93": [5.15, 4.17, 7.32], "O95": [4.21, 2.04, 8.9], "O96": [3.31, 10.2, 7.16], "O97": [0.44, 5.07, 9.26], "O103": [0.55, 6.67, 7.47], "O104": [0.27, 9.57, 7.25], "O106": [0.57, 2.01, 4.31], "O108": [8.94, 7.15, 2.38], "Te110": [2.89, 9.45, 9.74]}}, {"charge": "0", "unpaired_electrons": 1, "carriers": "on or beside the defect", "lowest_of_the_charges_tried_at_fermi_levels": "above 3.77 eV", "formation_energy_in_r2scan_ev": 8.34, "bonds_of_the_added_Te": "O at 2.04, O at 2.07, O at 2.29, O at 2.32 Å", "atoms_with_most_spin": [{"atom": "Te110", "spin": 0.55}, {"atom": "O81", "spin": 0.17, "from_the_added_atom_angstrom": 2.5, "bonds": "Al at 1.74, Al at 1.76 Å"}], "unpaired_electrons_tried_in_either_method": [1], "starts": {"HSE06": 1, "r²SCAN": 28}, "largest_force_ev_per_angstrom": 0.009, "relaxed_positions_of_atoms_that_moved_over_0.15_angstrom": {"Al2": [4.66, 3.96, 9.04], "Al6": [9.04, 10.2, 7.42], "Al7": [10.34, 7.53, 1.13], "Al8": [6.85, 7.34, 6.22], "Al10": [0.67, 8.02, 6.48], "Al11": [1.67, 10.39, 6.53], "Al12": [1.68, 6.2, 8.75], "Al13": [2.11, 1.8, 5.13], "Al15": [10.29, 11.26, 3.64], "Al16": [8.91, 8.35, 3.67], "Al20": [3.05, 0.31, 2.54], "Al22": [0.18, 1.83, 0.64], "Al25": [1.5, 8.71, 3.92], "Al26": [1.13, 4.79, 2.07], "Al28": [9.84, 2.9, 3.11], "Al31": [4.23, 8.42, 2.39], "Al33": [0.79, 10.49, 11.61], "Al34": [9.93, 4.95, 7.39], "Al37": [2.98, 2.03, 10.21], "Al43": [0.62, 1.99, 7.92], "O45": [7.4, 8.27, 4.76], "O47": [0.94, 10.33, 4.84], "O49": [1.56, 1.09, 6.67], "O50": [0.58, 3.18, 1.69], "O52": [8.5, 5.1, 8.44], "O53": [5.52, 9.52, 2.11], "O54": [10.33, 4.65, 3.23], "O59": [2.8, 7.54, 8.58], "O61": [3.67, 3.64, 0.07], "O62": [9.03, 7.38, 10.05], "O64": [0.62, 3.61, 7.18], "O67": [2.92, 5.18, 7.87], "O69": [1.31, 2.21, 9.57], "O70": [1.21, 8.69, 0.33], "O72": [1.87, 5.48, 5.32], "O74": [4.37, 7.05, 3.46], "O77": [2.93, 9.48, 3.05], "O81": [4.01, 7.6, 0.85], "O84": [8.62, 10.14, 3.64], "O85": [2.28, 8.41, 5.68], "O87": [0.59, 6.03, 1.03], "O88": [2.48, 11.13, 10.97], "O89": [10.19, 7.66, 4.78], "O91": [10.61, 8.91, 2.4], "O93": [5.18, 4.13, 7.3], "O94": [9.95, 11.29, 10.66], "O96": [3.33, 10.22, 7.08], "O97": [0.46, 5.09, 9.27], "O99": [1.19, 11.49, 2.53], "O102": [7.85, 8.12, 7.4], "O103": [0.53, 6.64, 7.46], "O104": [0.24, 9.54, 7.25], "O106": [0.57, 2.02, 4.32], "Te110": [2.76, 9.59, 9.66]}}]}